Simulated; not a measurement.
{"formula": "Ba7Au4O", "space_group": "C2/m", "property": "relaxed structure and formation energy", "method": {"name": "r²SCAN", "program": "dft", "known_error": "On alloys and other crystals with few anions or none in our tests, it missed measured formation enthalpies by 0.05 eV per atom and volumes by 1.5% on average. Its competing phases and elements may have used any of our builds. Put on one zero, their energies agreed within 0.13 meV per atom in nine of ten, but about one magnetic run in fifty ended in another state."}, "notes": ["A learned potential took the relaxation's first steps, and DFT finished it. No distortion of lower symmetry was looked for, except any that an order of spins or orbitals brings, so the crystal may be unstable against one.", "The values with spin–orbit coupling rest on a further run, with no atom moved. All the others leave it out.", "The hull is built from a list of measured and predicted phases of these elements, in the same method. Most of those were relaxed by a learned potential and then loosely by DFT, which in a few left the potential's cell as it was.", "In our tests the cohesive energies of 22 transition metals missed by 0.4 eV per atom on average, and a compound carries its elements' errors in proportion.", "The states at the Fermi level are averaged over about 0.1 eV.", "A label such as Ba1 counts that element's sites, in the structure's order.", "The formation energy is relative to bcc Ba, fcc Au and O₂ molecules.", "Our list of phases has no other structure of this formula, so none was compared."], "values": {"formation_energy_eV_per_atom": -0.918, "energy_above_hull_meV_per_atom": 90, "cohesive_energy_eV_per_atom": 3.48, "band_gap_eV": 0.0, "states_at_fermi_level_per_eV_per_atom": 0.73, "unenhanced_sommerfeld_coefficient_mJ_per_K2_per_mol_of_atoms": 1.71, "density_g_per_cm3": 6.68, "volume_Å3_per_atom": 36.57, "magnetic_order": "none", "formation_energy_with_spin_orbit_eV_per_atom": -0.921, "band_gap_with_spin_orbit_eV": 0.0, "states_at_fermi_level_with_spin_orbit_per_eV_per_atom": 0.71, "dimensions_of_bonding": 3, "is_polar": false, "nearest_neighbours_Å": {"Ba–O": 2.44, "Ba–Au": 3.32}, "neighbours": {"Ba1": "2 O at 2.74 Å (180° apart), 4 Au (2 at 3.48 and 2 at 3.66 Å) and 6 Ba (4 at 3.67 and 2 at 4.04 Å)", "Ba2": "5 Au at 3.32 to 3.58 Å and 6 Ba (2 at 4.04, 3 at 4.05 and 1 at 4.07 Å)", "Ba3": "4 Au (2 at 3.32, 1 at 3.38 and 1 at 3.39 Å) and 6 Ba (2 at 4.02, 3 at 4.04 and 1 at 4.15 Å)", "Ba4": "1 O at 2.44 Å, 5 Au (2 at 3.48, 2 at 3.57 and 1 at 3.65 Å) and 6 Ba at 3.67 to 4.15 Å", "Au1 and Au2": "8 Ba at 3.32 to 3.66 Å", "O": "4 Ba (2 at 2.44 and 2 at 2.74 Å, the nearest two 180° apart) [OBa₄ square, uneven bonds]"}, "shortest_distances_of_other_pairs_Å": {"Au–Au": 3.97}, "lowest_mixture_of_other_formulas": [{"formula": "Ba3Au2", "space_group": "R-3", "share_of_atoms": 0.833, "formation_energy_eV_per_atom": -0.657, "structure_is_from": "the Materials Project"}, {"formula": "BaO", "space_group": "Fm-3m", "share_of_atoms": 0.167, "formation_energy_eV_per_atom": -2.759, "structure_is_from": "the Materials Project"}], "energy_above_that_mixture_meV_per_atom": 90}, "structure": {"cell": {"a": 17.4, "b": 5.479, "c": 12.129, "beta": 130.62}, "sites": [["Ba", "2a", 0, 0, 0], ["Ba", "4i", 0.1356, 0, 0.549], ["Ba", "4i", 0.2861, 0, 0.1483], ["Ba", "4i", 0.4357, 0, 0.7513], ["Au", "4i", 0.083, 0, 0.7896], ["Au", "4i", 0.2231, 0, 0.3602], ["O", "2b", 0, 0.5, 0]], "relaxed_in": "r²SCAN", "before_relaxation": {"source": "a calculated one from the Alexandria database", "space_group": "C2/m", "cell": {"a": 17.606, "b": 5.564, "c": 12.243, "beta": 130.1}, "sites": [["Ba", "2a", 0, 0, 0], ["Ba", "4i", 0.1362, 0, 0.5497], ["Ba", "4i", 0.2865, 0, 0.1481], ["Ba", "4i", 0.4352, 0, 0.7499], ["Au", "4i", 0.0828, 0, 0.7888], ["Au", "4i", 0.2232, 0, 0.3585], ["O", "2b", 0, 0.5, 0]]}}, "notes_on_the_results": {"notes": ["No lower state came from starting with parallel spins. The first, coarse run had moments, which died in the relaxation."]}, "run_times": {"relaxation_and_ground_state": ["The learned potential PET-MAD, first guess at the structure, which DFT may not use (12 atoms): 15 s on 4 vCPUs (AMD EPYC).", "r²SCAN single point, 2 runs (12 atoms): 18 s (81 k-points, light settings) and 26 s (24 k-points, spin-polarised) on 4 vCPUs (AMD EPYC).", "r²SCAN single point, 2 runs (12 atoms, 81 k-points, spin-polarised, light settings): 14 to 16 s each on 16 vCPUs (AMD EPYC).", "r²SCAN relaxation, 2 runs (12 atoms): 17 s (225 k-points, 4 steps) and 48 s (108 k-points, spin-polarised, 6 steps) on 16 vCPUs (AMD EPYC).", "r²SCAN single point with band energies (12 atoms, 120 k-points, bands at 157 k-points): 27 s on 16 vCPUs (AMD EPYC).", "r²SCAN single point with density of states (12 atoms, 60 k-points, 480-point k-mesh for the density of states): 19 s on 16 vCPUs (AMD EPYC).", "r²SCAN+SOC single point with density of states (12 atoms, 60 k-points, 480-point k-mesh for the density of states): 82 s on 16 vCPUs (AMD EPYC).", "Together these used 63 vCPU-minutes."]}}